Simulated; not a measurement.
{"formula": "La3Ga2Sn3", "space_group": "Cmcm", "property": "optical response and colour of a metal", "method": {"name": "r²SCAN", "program": "dft", "known_error": "In our tests on 21 metals, its reflectance near 633 nm missed the measured one by 4 percentage points in the median, but by 19 to 28 in copper, TiN and AuAl₂, and in an earlier test by 38 in VN."}, "notes": ["The spectrum is that of independent particles, without local fields or spin–orbit coupling. The free electrons' damping isn't calculated, but taken as 0.1 eV. The transitions between bands are smeared by 0.1 eV, and their lifetimes, which would smooth peaks and dips, are left out.", "A reflectance is a flat surface's at normal incidence, and the colour is that of its mirror reflection in daylight. They and ε are means over polarisations. The film is free-standing and has that mean ε, and the sunlight is AM1.5G. The sphere is far smaller than the wavelength, and a value for a range is a mean over photon energy.", "r²SCAN misplaces the f levels of La, so the transitions from or to them are unreliable.", "The lowest plasmon is taken as the first energy at which ε₁ rises through zero with an ε₂ under 2, or under 5 if that zero is sharp. The strongest peak of energy loss can lie far higher. Over 8 eV ε₁ often grazes zero, so the plasmon can be many eV wide, and another zero could have counted. Its energy hasn't been tested against measurement."], "structure": {"cell": {"a": 10.301, "b": 8.311, "c": 10.269}, "sites": [["La", "4c", 0, 0.1409, 0.25], ["La", "8e", 0.2964, 0, 0], ["Ga", "8f", 0, 0.192, 0.5492], ["Sn", "4c", 0, 0.5332, 0.25], ["Sn", "8g", 0.1966, 0.79, 0.25]], "relaxed_in": "r²SCAN", "starting_structure": "a guess, made by putting other elements into another crystal's structure, and relaxing or resizing it with learned potentials"}, "values": {"unscreened_plasma_energy_of_free_electrons_eV": 2.74, "least_unscreened_plasma_energy_over_polarisations_eV": 2.63, "polarisation_of_plasmon_and_onset": "along c", "lowest_plasmon_eV": 12.88, "interband_onset_eV": null, "reflectance_percent": {"450 nm": 49, "550 nm": 53, "633 nm": 54, "650 nm": 53}, "permittivity_at_633_nm": {"ε1": 4.2, "ε2": 23}, "interband_ε2": {"0.5 eV": 36, "0.75 eV": 34, "1 eV": 27, "1.25 eV": 30, "1.5 eV": 26, "2 eV": 23, "3 eV": 17, "5 eV": 10}, "colour_CIELAB": {"L*": 78, "a*": 0, "b*": 3, "C*": 3}, "sunlight_absorbed_by_an_opaque_piece_percent": 46, "daylight_through_a_10_nm_film_percent": 21, "width_of_hyperbolic_range_eV": 0.0, "absorption_of_a_small_sphere_in_water_um2_per_um3": {"400 to 700 nm": 13, "700 to 1350 nm": 4.6}, "mean_interband_ε2_from_800_to_2500_nm": 30}, "ground_state": {"method": "r²SCAN", "program": "dft", "energy_above_hull_meV_per_atom": 14, "magnetic_order": "none"}, "notes_on_the_results": {"notes": ["The free electrons' plasma energy is 2.74 eV (2.6 along a, 2.6 along b and 2.9 along c). The plasmon is given for light polarised along c, where the crystal conducts best. That polarisation's ε₁ first rises through zero at 0.44 eV, but with an ε₂ of 42 that is too damped to count as a plasmon. The lowest zero that is sharp, or has little loss, is the plasmon at 12.88 eV.", "For light polarised along c, the ε₂ of the transitions between bands is already over 1 at 0.3 eV, the lowest energy that is looked at, so no onset is given. A clear window, in which it stays under 1 just above the plasmon, is looked for only where the plasmon lies under 5 eV.", "At 633 nm, depending on the polarisation, it reflects 54% along a, 55% along b and 52% along c, a contrast of 2 points by the unrounded values.", "The absorption of a small sphere of it in water has no strong, clear peak between 0.5 and 5 eV, but rises to 51 μm² per μm³ by 5 eV. The sphere's plasmon needs ε₁ near −3.5 and a small ε₂.", "From 2.20 eV to 3.17 eV, ε₁ is negative for one polarisation and positive for another, and that is the widest of several such stretches. But to count as hyperbolic it has to be larger in size than ε₂ in both, and no such range is 0.05 eV wide. Within that stretch it comes nearest at 2.98 eV, where ε is −0.18 + 16i along a, −2.6 + 16i along b and 3.4 + 20i along c."]}, "run_times": {"this_property": ["r²SCAN single point with independent-particle optics (16 atoms, 144 k-points, 72-point k-mesh for the optics, 294 bands, k·p interpolation between the k-points): 71 s on 16 vCPUs (AMD EPYC)."]}}